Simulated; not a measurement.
{"formula": "TbAl3", "space_group": "R-3m", "property": "orbital make-up of the electronic states", "method": {"name": "r²SCAN, with Löwdin's projections of the states", "program": "our DFT code", "known_error": "In our tests on 61 crystals, our DFT code and VASP agreed within 0.05 eV on a centre and 1 point on a share nine times in ten, but another choice of orbitals often changes a share by 10 to 60% of itself, and typically moves a centre by 0.1 eV, or by 0.3 for an early metal's d and 0.7 for a metal's p."}, "notes": ["Our DFT code projects the states on free atoms' orbitals, made orthogonal by Löwdin's method, and our own script averages over energy, so counts and shares are approximate.", "A shell's centre is the mean energy of the middle 80% of its filled states, over all its element's atoms, and its marks are the means around their 10% and 90% points. Its count includes its share of the bonds, so a formally empty shell has one too.", "Energies are from the Fermi level, and states are counted down to −17 eV. A shell may have gaps between its marks, so its centre is a mean and needn't be a level. Weight in a distant band can pull a mark far out, and the centre too.", "Densities of states are of both spins, and are converged to about 5%, except beside narrow peaks and in dips. Those at the Fermi level are averaged over about 0.1 eV, so beside a steep edge they take in its tail.", "The rest of the states lies in shells that aren't named, such as most elements' outer s, or in no orbital, as between the atoms. Most metals' empty p shells aren't projected on, so their neighbours' counts and shares take in part of that weight.", "The d shell of Tb is wide enough to take in part of the neighbours' states, so its weight in the filled states and at the Fermi level can be too high.", "The remaining notes are on the crystal's structure and ground state.", "Tb is calculated as trivalent, with its 4f electrons held in the core, so their moment and levels are left out. Its PAW file is pslibrary's, regenerated with an added f projector that was set by agreement with VASP."], "caution": "The crystal's structure or ground state is in some doubt; see the notes after the results.", "structure": {"cell": {"a": 6.197, "c": 21.013}, "sites": [["Tb", "3a", 0, 0, 0], ["Tb", "6c", 0, 0, 0.2174], ["Al", "9e", 0.5, 0, 0], ["Al", "18h", 0.1452, 0.8548, 0.5565]], "relaxed_in": "r²SCAN", "starting_structure": "a calculated one from the Materials Project"}, "values": {"filled_shells": {"Tb 5d": {"electrons_per_atom": 2.6, "centre_eV": -2.27, "lower_mark_eV": -5.4, "upper_mark_eV": -0.5}, "Al 3p": {"electrons_per_atom": 2.0, "centre_eV": -3.17, "lower_mark_eV": -7.2, "upper_mark_eV": -0.8}}, "states_at_the_fermi_level_per_eV_per_atom": 0.31, "mean_states_per_eV_per_atom_in_ranges_from_the_fermi_level": {"−1.5 to 0 eV": 0.43, "−0.3 to 0 eV": 0.35, "0 to 0.3 eV": 0.27, "0 to 1.5 eV": 0.31}, "shares_at_the_fermi_level_percent": {"Al 3p": 50, "Tb 5d": 34, "the rest": 16}, "states_at_the_fermi_level_per_eV_per_atom_of_its_element": {"Tb 5d": 0.41, "Al 3p": 0.21}}, "ground_state": {"method": "r²SCAN", "program": "our DFT code", "energy_above_hull_meV_per_atom": 8, "magnetic_order_without_4f_moments": "none"}, "notes_on_the_results": {"notes": ["Within 1.5 eV of the Fermi level the density of states, per eV and atom and averaged over about 0.1 eV, is highest (0.71) at the lower end of that range. Within 1.5 eV of the Fermi level it is lowest (0.17) at +0.65 eV.", "The remaining notes are on the crystal's structure and ground state.", "The crystal lies 8 meV per atom above another structure of this formula, one from the Materials Project in space group P6_3/mmc."]}, "run_times": {"this_property": ["Our DFT code, r²SCAN single point with density of states (12 atoms, 7×7×7 k-mesh, 13×13×13 k-mesh for the density of states): 20 s on 16 vCPUs (AMD EPYC)."]}}